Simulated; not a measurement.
{"formula": "HfPN3", "space_group": "C2/c", "property": "Seebeck coefficient against doping and temperature", "of": {"carriers": "holes"}, "method": {"name": "Boltzmann equation at a constant relaxation time, on HSE06's bands with spin–orbit coupling, as our own script fitted them to its levels and r²SCAN's", "program": "The DFT code and BoltzTraP2 26.3.1", "known_error": "In our only tests with gaps over 1 eV in r²SCAN, on three oxides and TiCoSb, whose gaps reach 2.2 eV, it fell short of all 14 measured coefficients, typically by a third."}, "notes": ["BoltzTraP2 interpolated the bands from 483 k-points that symmetry leaves distinct, and misses further points near the edges by about 1 meV.", "Each mass is that of one parabolic band with as many holes and the same conductivity or Seebeck coefficient.", "The values without an axis are for grains of all orientations side by side. In so low a symmetry the axes are the conductivity's principal ones, which are found anew at each doping and temperature.", "While one sign of carrier conducts, the coefficient depends on how the relaxation time changes with energy, and not on its length. The second set of values has scattering in proportion to the density of states, which in doped crystals missed measurements by more, nearly always falling short, and sometimes had the wrong sign.", "The highest power factor is sought among the dopings of 10¹⁷ to 10²¹ per cm³ that give the coefficient the carriers' own sign, and leave the Fermi level within 0.5 eV of the gap.", "Doping only moves the Fermi level in the static crystal's bands, which is crude at 10²¹ per cm³. Phonon drag and polarons are left out, and whether the crystal can be so doped or so heated isn't calculated.", "The remaining notes are on the crystal's structure and ground state.", "The gap in r²SCAN is typically 20 to 30% too narrow, by our tests."], "caution": "The crystal's structure or ground state is in some doubt; see the notes after the results.", "values": {"net_doping_per_cm3": [1e+18, 1e+19, 1e+20, 1e+21], "seebeck_coefficient_microvolt_per_K": {"300 K": [556, 358, 174, 52], "600 K": [652, 454, 261, 102], "900 K": [712, 514, 319, 145]}, "seebeck_coefficient_with_scattering_by_density_of_states_microvolt_per_K": {"300 K": [502, 305, 125, 5], "600 K": [588, 391, 198, 34], "900 K": [641, 443, 247, 68]}, "seebeck_coefficient_by_axis_microvolt_per_K": {"best conducting": {"300 K": [557, 360, 175, 54], "600 K": [655, 457, 264, 108], "900 K": [717, 519, 324, 150]}, "second": {"300 K": [548, 351, 166, 33], "600 K": [634, 436, 242, 76], "900 K": [687, 489, 293, 117]}, "third": {"300 K": [565, 368, 187, 70], "600 K": [677, 479, 287, 114], "900 K": [735, 537, 341, 157]}}, "conductivity_over_relaxation_time_1e18_per_ohm_m_s": {"300 K": [0.022, 0.21, 2.1, 17], "600 K": [0.019, 0.19, 1.9, 15], "900 K": [0.016, 0.16, 1.5, 13]}, "conductivity_over_relaxation_time_by_axis_1e18_per_ohm_m_s": {"best conducting": {"300 K": [0.04, 0.4, 3.9, 32], "600 K": [0.036, 0.36, 3.5, 29], "900 K": [0.03, 0.3, 2.9, 25]}, "second": {"300 K": [0.018, 0.18, 1.7, 11], "600 K": [0.015, 0.15, 1.4, 9.4], "900 K": [0.011, 0.11, 1.1, 7.6]}, "third": {"300 K": [0.0064, 0.064, 0.63, 7.5], "600 K": [0.0065, 0.065, 0.66, 6.5], "900 K": [0.0061, 0.061, 0.6, 5.5]}}, "fermi_level_below_the_valence_band_top_eV": {"300 K": [-0.1, -0.04, 0.03, 0.19], "600 K": [-0.27, -0.15, -0.02, 0.17], "900 K": [-0.46, -0.28, -0.09, 0.13]}, "conductivity_mass_in_electron_masses": {"300 K": [1.3, 1.3, 1.3, 1.7], "600 K": [1.5, 1.5, 1.5, 1.9], "900 K": [1.8, 1.8, 1.8, 2.2]}, "seebeck_mass_in_electron_masses": {"300 K": [1.6, 1.6, 1.6, 1.7], "600 K": [1.7, 1.7, 1.7, 1.8], "900 K": [1.8, 1.8, 1.8, 1.9]}, "highest_power_factor_over_relaxation_time_1e10_W_per_m_K2_s": {"300 K": 6.7, "600 K": 17, "900 K": 27}, "doping_at_that_power_factor_per_cm3": {"300 K": 2e+20, "600 K": 5e+20, "900 K": 8e+20}, "seebeck_coefficient_at_that_power_factor_microvolt_per_K": {"300 K": 128, "600 K": 147, "900 K": 160}, "gap_of_these_bands_eV": 3.55}, "structure": {"cell": {"a": 9.774, "b": 8.764, "c": 5.234, "beta": 105.22}, "sites": [["Hf", "4e", 0, 0.1021, 0.25], ["Hf", "4e", 0, 0.6748, 0.25], ["P", "8f", 0.2095, 0.4068, 0.2553], ["N", "8f", 0.1202, 0.1048, 0.6546], ["N", "8f", 0.1282, 0.2561, 0.1327], ["N", "8f", 0.1428, 0.4677, 0.5044]], "relaxed_in": "r²SCAN", "starting_structure": "a guess, made by putting other elements into another crystal's structure, and relaxing or resizing it with learned potentials"}, "ground_state": {"method": "r²SCAN", "program": "dft", "energy_above_hull_meV_per_atom": 0, "magnetic_order": "none"}, "notes_on_the_results": {"notes": ["The bands are r²SCAN's, corrected by a fit to HSE06's own levels at 38 k-points. Near the edges the fit misses a point that is left out of it by about 5 meV, on average.", "The bands have a gap of 3.55 eV, against a gap of 2.74 eV in r²SCAN with spin–orbit coupling.", "Within 0.3 eV of their top, the valence bands have maxima at the zone-boundary point k = (1, 0, 0) (one valley) and at the zone-boundary point k = (1, 0, 0) (one valley, 0.23 eV lower). Here k is in the reciprocal axes of the conventional cell. Valleys with a barrier of under 15 meV between them count as one.", "The remaining notes are on the crystal's structure and ground state.", "Started from a learned potential's guess instead, DFT relaxes the crystal into another form, with space group C2/c and 11.52 Å³ per atom, which is 8 meV per atom lower, and which the energy above the hull doesn't count."]}, "run_times": {"this_property": ["r²SCAN+SOC single point with band energies, 8 runs (20 atoms, 48 k-points): from 15 s (bands at 8 k-points) to 42 s (bands at 78 k-points) on 16 vCPUs (AMD EPYC), summing to 4.6 min.", "Gaussian-process model of a hybrid's correction to the bands, 3 runs: 2 s each on 4 vCPUs (AMD EPYC), summing to 6 s.", "HSE06+SOC single point with band energies, 3 runs (20 atoms, 18 k-points, light settings): from 92 s (bands at 9 k-points) to 1.7 min (bands at 12 k-points) on 16 vCPUs (AMD EPYC), summing to 5.0 min.", "BoltzTraP2, band interpolation and Boltzmann transport (20 atoms, 10 bands, 483 irreducible k-points): 7 s on 4 vCPUs (AMD EPYC).", "BoltzTraP2, band interpolation and search for valleys (20 atoms, 10 bands, 483 irreducible k-points): 5 s on 4 vCPUs (AMD EPYC).", "Together these used 2.6 vCPU-hours."]}}